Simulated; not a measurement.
{"material": "CuS", "space_group": "P6_3/mmc (194)", "method": "Plane-wave PAW DFT in our DFT code, on a perfect, fully ordered crystal, which may really be disordered, or stable only at another pressure or temperature. The main method, r²SCAN, relaxed it at 0 K within its space group, and searched its primitive cell for a lower electronic or magnetic state. Its Fermi surface is in r²SCAN, PBEsol, LAK (the meta-GGA of Lebeda, Aschebrock and Kümmel) and HSE06, all from that structure and any moments, with no further search. Spin–orbit coupling is left out unless it's named. The interpolated bands were cut into sheets at a row of energies, for a thermal mean at 295 K, and Chambers's formula was summed over the electrons' semiclassical orbits on them, without magnetic breakdown. Except in any section on phonons, the scattering isn't calculated. Every state is assumed to have either the same mean free path λ or the same relaxation time, whose size then cancels from the weak-field Hall coefficient.", "definitions": "The Hall tensor R is that of E = (R B) × J, and is negative for electrons. Its mean is a third of its trace. The Hall density is 1/|eR|, from that mean, and counts the carriers only for a single round pocket. ρλ is the resistivity times an equal path, and its mean is that of the mean conductivity. The Hall mobility is the size of the mean R over the mean resistivity, so in an anisotropic metal it mixes directions. It's left out where the anisotropy is extreme, or puts it above the mobility for every choice of axes. The ballistic conductance is per area of the named plane. x lies along a, y in the plane of a and b, and z at right angles to both.", "tests": "Our tests, as shares of a Hall tensor's largest component (or of 0.5e-10 m³/C, if that is more), for assumed scattering: in the main method, finer meshes and sheets moved about 4,000 metals' tensors at 0 K by a median 0.3%, about one in 100 by over 10%, and the worst by 56%. Our own sum over the triangles stands in for the orbits where the usual sheets failed, where ρλ differs over tenfold between directions, or where the tensors at 0 and 295 K lie very far apart. In PBEsol, VASP with BoltzTraP2 repeated 131 cells of up to 8 atoms within a median 2.5% for equal paths and 5% for equal times, though a tenth were over about 20% off, and the worst 73%. The finer settings moved the mean transverse magnetoresistance at 100 T nm by a median 0.3% of itself and up to 20%, where it's over 0.001%. HSE06's k-mesh is twice as coarse as the others', and neither it nor the phonons' meshes were tested.", "lab_check": "Our Hall coefficients missed their lab check, which was fixed beforehand for equal paths. In 15 nonmagnetic compounds at room temperature, two of them silicides and none an aluminide, the main method's differed from the measured ones by a median 59%, with one sign wrong, and 5 of 14 elements' signs were wrong too. For equal times the compounds' differed by 57%, with no sign wrong. With the phonons' own scattering they differed by 39%, with no sign wrong, in the 14 that gave a value. Most of the measurements are of films or were read off figures, and three doubtful ones were left out. Other studies of three of our worst misses, which we looked for only afterwards, differ from those used by up to tenfold and lie nearer to ours, so these figures may overstate our errors up to twofold.", "series": ["The Cu–S system: Hall coefficients"], "doubts": ["Some of these results are doubtful; see the notes after them."], "with_the_phonons'_scattering": "Its phonons weren't calculated, so its stability is unchecked too.", "Hall_coefficient_at_295_K_for_assumed_scattering_1e-10_m3_C": {"r²SCAN": {"equal_mean_free_paths": {"field along a": 3.91, "field along c": 6.53, "mean": 4.78}, "equal_relaxation_times": {"field along a": 3.67, "field along c": 6.6, "mean": 4.65}}, "PBEsol": {"equal_mean_free_paths": {"field along a": 3.93, "field along c": 6.53, "mean": 4.8}, "equal_relaxation_times": {"field along a": 3.36, "field along c": 6.58, "mean": 4.43}}, "LAK": {"equal_mean_free_paths": {"field along a": 3.92, "field along c": 6.52, "mean": 4.79}, "equal_relaxation_times": {"field along a": 4.02, "field along c": 6.59, "mean": 4.88}}, "HSE06": {"equal_mean_free_paths": {"field along a": 3.92, "field along c": 6.55, "mean": 4.79}, "equal_relaxation_times": {"field along a": 4.07, "field along c": 6.69, "mean": 4.94}}}, "its_mean_for_equal_paths": {"sign": "All 4 methods with a value have it positive, though they share that assumption.", "range_across_methods_1e-10_m3_C": 0.02, "as_percent_of_their_mean_size": 0.42}, "from_that_mean": {"r²SCAN": {"sign": "as of holes", "Hall_density_1e22_per_cm3": 1.3, "Hall_density_per_atom": 0.219, "Hall_mobility_for_each_nm_of_path_cm2_V_s": 2.18}, "PBEsol": {"sign": "as of holes", "Hall_density_1e22_per_cm3": 1.3, "Hall_density_per_atom": 0.218, "Hall_mobility_for_each_nm_of_path_cm2_V_s": 2.19}, "LAK": {"sign": "as of holes", "Hall_density_1e22_per_cm3": 1.3, "Hall_density_per_atom": 0.219, "Hall_mobility_for_each_nm_of_path_cm2_V_s": 2.18}, "HSE06": {"sign": "as of holes", "Hall_density_1e22_per_cm3": 1.3, "Hall_density_per_atom": 0.218, "Hall_mobility_for_each_nm_of_path_cm2_V_s": 2.18}}, "by_band_in_r²SCAN_for_equal_paths": {"about": "The bands near the Fermi level, upwards in energy, but for those with next to no part. Two that a screw axis sticks together on a face of the zone count as one.", "bands": [{"percent_of_the_conductivity": 14.1, "part_of_the_mean_Hall_coefficient_1e-10_m3_C": 0.789}, {"percent_of_the_conductivity": 20.3, "part_of_the_mean_Hall_coefficient_1e-10_m3_C": 1.03}, {"percent_of_the_conductivity": 25.8, "part_of_the_mean_Hall_coefficient_1e-10_m3_C": 0.921}, {"percent_of_the_conductivity": 39.9, "part_of_the_mean_Hall_coefficient_1e-10_m3_C": 2.04}]}, "magnetoresistance": {"about": "The rise of the resistivity in a field, in % and to no finer than 0.001, for equal paths. It depends only on the field times the path. A mean is over fields and currents along x, y and z. These values have no lab check.", "transverse_mean": {"r²SCAN": {"100 T nm": 0.78, "1000 T nm": 28.0}, "PBEsol": {"100 T nm": 0.74, "1000 T nm": 27.0}, "LAK": {"100 T nm": 0.87, "1000 T nm": 29.0}, "HSE06": {"100 T nm": 0.79, "1000 T nm": 27.0}}, "longitudinal_mean": {"r²SCAN": {"100 T nm": 0.52, "1000 T nm": 5.7}, "PBEsol": {"100 T nm": 0.48, "1000 T nm": 5.2}, "LAK": {"100 T nm": 0.56, "1000 T nm": 6.1}, "HSE06": {"100 T nm": 0.51, "1000 T nm": 5.5}}, "in_r²SCAN_at_100_T_nm": {"field along x": {"current along x": 0.084, "current along y": 0.057, "current along z": 1.9}, "field along y": {"current along x": 0.058, "current along y": 0.084, "current along z": 1.9}, "field along z": {"current along x": 0.39, "current along y": 0.39, "current along z": 1.4}}}, "Fermi_surface": {"r²SCAN": {"rho_lambda_1e-16_ohm_m2": {"along a": 15.6, "along c": 121.0, "mean": 22.0}, "mean_speed_1e5_m_s": 5.26, "ballistic_conductance_1e15_S_m2": {"(0001)": 0.143, "(10-10)": 0.419, "(11-20)": 0.423, "(10-11)": 0.411}}, "PBEsol": {"rho_lambda_1e-16_ohm_m2": {"along a": 15.6, "along c": 119.0, "mean": 22.0}, "mean_speed_1e5_m_s": 5.18, "ballistic_conductance_1e15_S_m2": {"(0001)": 0.143, "(10-10)": 0.419, "(11-20)": 0.423, "(10-11)": 0.412}}, "LAK": {"rho_lambda_1e-16_ohm_m2": {"along a": 15.6, "along c": 119.0, "mean": 22.0}, "mean_speed_1e5_m_s": 5.1, "ballistic_conductance_1e15_S_m2": {"(0001)": 0.146, "(10-10)": 0.418, "(11-20)": 0.423, "(10-11)": 0.411}}, "HSE06": {"rho_lambda_1e-16_ohm_m2": {"along a": 15.6, "along c": 119.0, "mean": 22.0}, "mean_speed_1e5_m_s": 6.29, "ballistic_conductance_1e15_S_m2": {"(0001)": 0.145, "(10-10)": 0.417, "(11-20)": 0.423, "(10-11)": 0.41}}}, "at_0_K": {"Hall_coefficient_1e-10_m3_C": {"r²SCAN": {"equal_mean_free_paths": {"field along a": 3.9, "field along c": 6.52, "mean": 4.77}, "equal_relaxation_times": {"field along a": 3.67, "field along c": 6.6, "mean": 4.65}}}, "largest_change_of_a_component_with_finer_meshes_and_sheets_in_r²SCAN": {"equal_mean_free_paths": {"1e-10_m3_C": 0.015, "percent_of_the_largest_component": 0.2}, "equal_relaxation_times": {"1e-10_m3_C": 0.007, "percent_of_the_largest_component": 0.1}}}, "copper_calculated_likewise": {"Hall_coefficient_at_295_K_1e-10_m3_C": {"with_the_phonons'_scattering": {"r²SCAN": -0.399, "PBEsol": -0.389, "RPBE": -0.477}, "equal_mean_free_paths": {"r²SCAN": -0.357, "PBEsol": -0.358, "LAK": -0.35, "HSE06": -0.375}, "equal_relaxation_times": {"r²SCAN": -0.452, "PBEsol": -0.453, "LAK": -0.444, "HSE06": -0.472}}, "transverse_magnetoresistance_at_100_T_nm_percent": {"r²SCAN": 0.027, "PBEsol": 0.027, "LAK": 0.027, "HSE06": 0.028}}, "structure_in_r²SCAN": {"conventional_cell": {"lengths_A": [3.7703, 3.7703, 16.3445], "angles_deg": [90.0, 90.0, 120.0]}, "primitive_vectors_A": [[3.7703, 0.0, 0.0], [-1.8852, 3.2652, 0.0], [0.0, 0.0, 16.3445]], "fractional_sites": [["Cu", 0.3333, 0.6667, 0.25], ["Cu", 0.6667, 0.3333, 0.75], ["Cu", 0.3333, 0.6667, 0.6069], ["Cu", 0.6667, 0.3333, 0.1069], ["Cu", 0.6667, 0.3333, 0.3931], ["Cu", 0.3333, 0.6667, 0.8931], ["S", 0.3333, 0.6667, 0.75], ["S", 0.6667, 0.3333, 0.25], ["S", 0.0, 0.0, 0.0643], ["S", 0.0, 0.0, 0.5643], ["S", 0.0, 0.0, 0.9357], ["S", 0.0, 0.0, 0.4357]]}, "notes_on_the_results": {"doubts": ["In HSE06 the program warned of a possible lower state, with a gap or unpaired spins, though true metals can get that warning too. None was searched for.", "In r²SCAN its ρλ differs 7.7-fold between directions, so a polycrystal's Hall coefficient can lie far from this mean."]}, "run_times": ["r²SCAN relaxation of the crystal, with a search for lower electronic states, in our DFT code (12 atoms): 62 s on 32 vCPUs (AMD EPYC).", "r²SCAN Fermi sheets at 295 K, with their orbits in a magnetic field, in our DFT code (12 atoms): 109 s on 16 vCPUs (Intel Xeon).", "r²SCAN Fermi sheets at 0 K, with their orbits in a magnetic field, in our DFT code, 2 runs (12 atoms): 20 to 31 s each on 16 vCPUs (AMD EPYC, Intel Xeon).", "PBEsol Fermi sheets at 295 K, with their orbits in a magnetic field, in our DFT code (12 atoms): 45 s on 16 vCPUs (Intel Xeon).", "LAK Fermi sheets at 295 K, with their orbits in a magnetic field, in our DFT code (12 atoms): 111 s on 16 vCPUs (Intel Xeon).", "HSE06 Fermi sheets at 295 K, with their orbits in a magnetic field, in our DFT code (12 atoms): 76 s on 16 vCPUs (AMD EPYC)."]}